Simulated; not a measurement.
{"formula": "RbTiO(PO4)", "space_group": "Pna2_1", "property": "relaxed structure and formation energy", "method": {"name": "r²SCAN", "program": "dft", "known_error": "On oxides and halides in our tests, it missed measured formation enthalpies by 0.07 eV per atom and volumes by 1% on average. Its competing phases and elements may have used any of our builds. Put on one zero, their energies agreed within 0.13 meV per atom in nine of ten, but about one magnetic run in fifty ended in another state."}, "notes": ["A learned potential took the relaxation's first steps, and DFT finished it. No distortion of lower symmetry was looked for, except any that an order of spins or orbitals brings, so the crystal may be unstable against one.", "The hull is built from a list of measured and predicted phases of these elements, in the same method. Most of those were relaxed by a learned potential and then loosely by DFT, which in a few left the potential's cell as it was.", "In our tests the cohesive energies of 22 transition metals missed by 0.4 eV per atom on average, and a compound carries its elements' errors in proportion.", "A label such as Rb1 counts that element's sites, in the structure's order.", "The formation energy is relative to bcc Rb, ω-Ti (lower in r²SCAN than its usual form), black P (measured enthalpies usually start from red P or else from white P, which lies higher) and O₂ molecules.", "Our list of phases has no other structure of this formula, so none was compared.", "In a wide-gap oxide of Ti, V, Nb, Ta, Mo or W, the gap in r²SCAN is typically 0 to 15% below the measured edge of absorption, by our tests."], "values": {"formation_energy_eV_per_atom": -2.846, "energy_above_hull_meV_per_atom": 0, "cohesive_energy_eV_per_atom": 5.72, "band_gap_eV": 3.55, "gap_is_direct": true, "least_direct_gap_eV": 3.55, "density_g_per_cm3": 3.63, "volume_Å3_per_atom": 13.96, "magnetic_order": "none", "dimensions_of_bonding": 3, "is_polar": true, "nearest_neighbours_Å": {"P–O": 1.53, "Ti–O": 1.76, "Rb–O": 2.77}, "neighbours": {"Rb1 and Rb2": "9 O at 2.77 to 3.43 Å [1 more O at 3.73 to 3.82 Å]", "Ti1 and Ti2": "6 O at 1.76 to 2.13 Å [TiO₆ octahedron, uneven bonds, angles 82 to 101°]", "P1 and P2": "4 O at 1.53 to 1.55 Å", "O1, O2, O4, O6, O9 and O10": "1 P at 1.53 to 1.55 Å, 1 Ti at 1.96 to 2.13 Å (P–O–Ti 132 to 135°) and 2 Rb at 2.77 to 3.20 Å", "O3 and O5": "1 P at 1.54 to 1.55 Å, 1 Ti at 2.00 to 2.02 Å (P–O–Ti 134 to 136°) and 1 Rb at 3.08 to 3.43 Å", "O7": "2 Ti at 1.81 and 1.89 Å (139° apart) and 2 Rb at 2.80 and 3.16 Å", "O8": "2 Ti at 1.76 and 1.99 Å (137° apart) and 2 Rb at 2.81 and 3.08 Å"}, "shortest_distances_of_other_pairs_Å": {"Rb–P": 3.36, "Ti–Ti": 3.46, "Rb–Ti": 3.67, "Rb–Rb": 3.74}, "lowest_mixture_of_other_formulas": [{"formula": "Rb2Ti(PO4)2", "space_group": "P-3", "share_of_atoms": 0.5, "formation_energy_eV_per_atom": -2.691, "structure_is_from": "OQMD"}, {"formula": "Rb3Ti3O(PO4)3(P2O7)", "space_group": "Pca2_1", "share_of_atoms": 0.298, "formation_energy_eV_per_atom": -2.758, "structure_is_from": "the Materials Project"}, {"formula": "Rb2Ti6O13", "space_group": "C2/m", "share_of_atoms": 0.202, "formation_energy_eV_per_atom": -3.185, "structure_is_from": "the Materials Project"}], "energy_above_that_mixture_meV_per_atom": -35}, "measured": ["Measured at 293 K: a = 12.963 Å, b = 6.503 Å and c = 10.561 Å (Norberg et al., Acta Crystallographica B, 2003; COD 2103975). The relaxed volume is 0.4% larger. In the measured cell, the relaxed fractional coordinates put every atom within 0.06 Å of its measured place.", "The measured birefringence is 0.0884, for light of 1,064 nm (quoted by Zhou et al., Light: Science & Applications, 2023).", "Measured: density 3.6 g/cm³ (orthorhombic, single crystal).", "Measured: density 3.64 g/cm³ (KTP type).", "Measured: optical gap 3.35 eV (along b, polarized transmission).", "Measured: optical gap 3.44 eV (along a, polarized transmission).", "Measured: optical gap 3.22 eV (along c, polarized transmission).", "Measured: volume 13.91 Å³/atom (293 K, diffraction).", "Measured: volume 14.00 Å³/atom (diffraction)."], "structure": {"cell": {"a": 12.981, "b": 6.525, "c": 10.551}, "sites": [["Rb", "4a", 0.1064, 0.1912, 0], ["Rb", "4a", 0.1165, 0.7828, 0.2487], ["Ti", "4a", 0.1287, 0.4986, 0.5675], ["Ti", "4a", 0.2466, 0.7622, 0.817], ["P", "4a", 0.0004, 0.3351, 0.3123], ["P", "4a", 0.1799, 0.0029, 0.5602], ["O", "4a", 0.0138, 0.4804, 0.4244], ["O", "4a", 0.0139, 0.5388, 0.6894], ["O", "4a", 0.095, 0.8035, 0.8337], ["O", "4a", 0.0978, 0.203, 0.292], ["O", "4a", 0.1133, 0.1922, 0.5887], ["O", "4a", 0.1141, 0.8136, 0.5301], ["O", "4a", 0.2208, 0.4589, 0.4306], ["O", "4a", 0.2227, 0.5511, 0.6837], ["O", "4a", 0.249, 0.4596, 0.1742], ["O", "4a", 0.2488, 0.5438, 0.9449]], "relaxed_in": "r²SCAN", "before_relaxation": {"source": "a measured one from the Crystallography Open Database", "space_group": "Pna2_1", "cell": {"a": 12.963, "b": 6.503, "c": 10.561}, "sites": [["Rb", "4a", 0.1055, 0.1921, 0], ["Rb", "4a", 0.115, 0.7835, 0.2488], ["Ti", "4a", 0.1271, 0.4997, 0.5745], ["Ti", "4a", 0.2483, 0.768, 0.8231], ["P", "4a", 0.0003, 0.3331, 0.3169], ["P", "4a", 0.1799, 0.0019, 0.5623], ["O", "4a", 0.0145, 0.4791, 0.4286], ["O", "4a", 0.0136, 0.5389, 0.6943], ["O", "4a", 0.0945, 0.8062, 0.8376], ["O", "4a", 0.0981, 0.2018, 0.2952], ["O", "4a", 0.1129, 0.1904, 0.5901], ["O", "4a", 0.1138, 0.8115, 0.5322], ["O", "4a", 0.222, 0.4607, 0.4315], ["O", "4a", 0.2226, 0.5451, 0.6845], ["O", "4a", 0.2479, 0.4579, 0.1743], ["O", "4a", 0.249, 0.5437, 0.9474]]}}, "notes_on_the_results": {"notes": ["Through its 6 O, each Ti shares corners with 2 Ti (Ti–O–Ti 137 to 139°) and 4 P. Through its 4 O, each P shares corners with 4 Ti. That count leaves out Rb.", "The relaxed crystal is itself among the listed phases, and the Materials Project or the COD lists a sample in its space group.", "No moments survive from a start with parallel spins.", "The band gap is direct, at the zone-boundary point k = (0, 0.5, 0.5). Here k is in the reciprocal axes of the conventional cell."]}, "run_times": {"relaxation_and_ground_state": ["The learned potential PET-MAD, first guess at the structure, which DFT may not use (64 atoms): 24 s on 4 vCPUs (Intel Xeon).", "r²SCAN single point, 2 runs (64 atoms): 27 s (12 k-points, spin-polarised) and 47 s (54 k-points) on 16 vCPUs (AMD EPYC).", "r²SCAN relaxation (64 atoms, 12 k-points, 6 steps): 30 s on 16 vCPUs (AMD EPYC).", "r²SCAN single point with band energies, 3 runs (64 atoms, 12 k-points): from 30 s (bands at 20 k-points) to 64 s (bands at 25 k-points) on 16 vCPUs (AMD EPYC), summing to 2.4 min.", "Together these used 67 vCPU-minutes."]}}